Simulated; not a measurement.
{"formula": "LiSr2BiS4", "space_group": "Imma", "property": "refractive index and optical absorption", "method": {"name": "r²SCAN by independent particles, moved to HSE06's gap, without excitons, local fields, phonons or spin–orbit coupling", "program": "dft", "known_error": "In our tests on 54 crystals with direct gaps over 1.2 eV, it missed the refractive index measured below the gap by 3% on average, while Abbe numbers were about a quarter too high, and absorption near the edge was often only half the measured."}, "notes": ["If p, d or f levels of Bi form a band edge, spin–orbit coupling mixes them, which can brighten a weak or forbidden transition, though not one that parity forbids, and can shrink the spread between polarisations.", "The onsets share the error of HSE06's gap. In our tests on 56 compounds of Tl, Pb or Bi, HSE06 without spin–orbit coupling missed the measured gap by 0.5 eV on average, and was usually too wide.", "Coordinates of k are in the reciprocal axes of the conventional cell.", "The remaining notes are on the crystal's structure and ground state.", "Without spin–orbit coupling, the gap in r²SCAN of a compound of Pb, Bi or Po can be far wider than the real one, as it is in PbTe and Bi₂Te₃.", "With spin–orbit coupling a gap in r²SCAN is usually too narrow, so it needn't be nearer the real one than the gap without."], "caution": "Some of these results are doubtful; see the notes after them.", "values": {"refractive_index_at_long_wavelengths": 2.51, "electronic_permittivity": 6.32, "refractive_index_at_589_nm": 2.72, "refractive_index_at_589_nm_by_polarisation": {"along a": 2.72, "along b": 2.65, "along c": 2.79}, "birefringence_at_long_wavelengths": 0.098, "birefringence_at_589_nm": 0.14, "abbe_number": null, "onset_of_direct_absorption_at_1_per_μm_eV": 2.78, "onset_above_band_gap_eV": 0.08, "onset_of_direct_absorption_at_10_per_μm_eV": 3.48, "direct_absorption_at_589_nm_per_μm": 0, "efficiency_of_an_ideal_solar_cell_0.5_μm_thick_by_direct_absorption_percent": 6.8}, "structure": {"cell": {"a": 8.196, "b": 8.358, "c": 11.539}, "sites": [["Li", "4a", 0, 0, 0], ["Sr", "4b", 0, 0, 0.5], ["Sr", "4c", 0.25, 0.25, 0.25], ["Bi", "4d", 0.25, 0.25, 0.75], ["S", "8h", 0, 0.0106, 0.758], ["S", "8i", 0.2425, 0.25, 0.9943]], "relaxed_in": "r²SCAN", "starting_structure": "a calculated one from the Alexandria database"}, "ground_state": {"method": "r²SCAN", "program": "dft", "energy_above_hull_meV_per_atom": 54, "magnetic_order": "none"}, "notes_on_the_results": {"notes": ["Every transition is moved up by 0.35 eV, which makes the least direct gap 2.72 eV, as in HSE06. That is also its band gap, to within 0.02 eV.", "The transition across r²SCAN's least direct gap, at the zone-boundary point k = (0, 0.5, 0.5), is weak: its Kane energy 2|p|²/m is 0.65 eV, as a mean over polarisations (0.00 along a, 0.69 along b and 1.3 along c). The first transition at that point whose mean Kane energy is 1 eV or more lies 0.80 eV higher.", "Some polarisation reaches 1 per μm at 2.76 eV, and at 2.85 eV all of them do, a spread of 0.09 eV. By axis, it is first reached at 2.76 eV along a, 2.85 eV along b and 2.80 eV along c. In between, the strongest absorption falls back to 1.4 per μm, at 2.84 eV.", "Up to 10 eV, the mean ε₂, smoothed by 0.1 eV, has peaks of 13 at 4.3 eV and 5.3 at 7.8 eV.", "The mean index rises by 0.1942 from 656 to 486 nm, for an Abbe number of 8.9, which doesn't count, since the crystal absorbs at or near those wavelengths.", "Sunlight (AM1.5G) offers 4.0 mA/cm² above the band gap of 2.70 eV, of which a film 500 nm thick on a mirror, with no reflection at its front, absorbs 3.1. With only the radiative loss of a perfect absorber with that gap, a film's efficiency would be 6.8%.", "Spin–orbit coupling, which is left out, narrows the least direct gap by 0.58 eV, and may move the onsets by as much. A solar cell's efficiency could be far from this one."]}, "run_times": {"this_property": ["HSE06 single point with band energies (16 atoms, 3×3×3 k-mesh, bands at 7 k-points): 32 s on 16 vCPUs (Intel Xeon).", "r²SCAN single point with independent-particle optics (16 atoms, 48 k-points, 155 bands, k·p interpolation between the k-points): 2.1 min on 4 vCPUs (Intel Xeon).", "r²SCAN single point with independent-particle optics (16 atoms, 48 k-points, 1 k-point for the optics, 48 empty bands): 55 s on 4 vCPUs (Intel Xeon).", "Together these used 21 vCPU-minutes."]}}